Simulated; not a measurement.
{"formula": "Mg2TiO4", "space_group": "P4_122", "property": "point defect", "of": {"defect": "Li on Mg's site", "site": ["Mg", "4c", 0.2521, 0.2521, 0.375]}, "method": {"name": "HSE06 supercell at one k-point, with the atoms held where r²SCAN left them after a search in PBEsol, and corrected for its size", "program": "VASP 6.6.1, with our DFT code for the band gap and the permittivities, and pydefect 0.10.1 for the correction", "known_error": "Only two deep acceptors' levels were checked, which were 0.06 and 0.13 eV deeper than measured; it binds localised holes less deeply than our study in r²SCAN, by up to 2 eV in the widest gaps."}, "notes": ["This Li has no valence electron left to give once the defect's charge is −1, so at +1 the further holes are on the host's atoms, some of which may have formed a new bond. Only the nearest neighbours are listed, so longer bonds may be left out.", "In such a compound of Ti, HSE06's gap may be too wide as well as too narrow, and the levels' depths err with it.", "The remaining notes are on the crystal's structure and ground state.", "In a wide-gap oxide of Ti, V, Nb, Ta, Mo or W, the gap in r²SCAN is typically 0 to 15% below the measured edge of absorption, by our tests."], "caution": "Some of these results are doubtful; see the notes after them.", "values": {"host_band_gap_eV": 5.23, "stable_charges": [1, -1], "transition_levels": [{"charges": "+1/-1", "above_valence_band_eV": 1.02, "below_conduction_band_eV": 4.21}]}, "structure": {"cell": {"a": 5.978, "c": 8.396}, "sites": [["Mg", "4a", 0, 0.2485, 0], ["Mg", "4c", 0.2521, 0.2521, 0.375], ["Ti", "4b", 0.5, 0.2365, 0], ["O", "8d", 0.0266, 0.2627, 0.7523], ["O", "8d", 0.2607, 0.4831, 0.9834]], "relaxed_in": "r²SCAN", "starting_structure": "a calculated one from the Materials Cloud three-dimensional crystals database, as copied in the data set Massive Atomic Diversity"}, "ground_state": {"method": "r²SCAN", "program": "our DFT code", "energy_above_hull_meV_per_atom": 5, "magnetic_order": "none"}, "notes_on_the_results": {"notes": ["Charges from +1 to −1 were calculated, in a supercell of 112 atoms whose images lie 11.9 Å apart. There, at one mean-value k-point, away from Γ, VASP relaxed eight defect structures with PBEsol, and then, with r²SCAN, the best at each charge that the defect held. A relaxation stops, often at its first step in the second functional, once it is predicted to gain under 4 meV more in the first or 8 meV in the second, and that gain is counted. One that runs out of steps may have up to 50 meV left. The size correction (after Kumagai and Oba) uses a static permittivity of 13.0 to 18.7 by axis. Of two sites it is on the one that is lowest at a charge of −1, by 0.02 eV in PBEsol. Its other charges were started only there, and on another site its levels may differ.", "VASP then ran HSE06 on three of the defect's structures and on the perfect cell, with the atoms held. Those are the states that were stable in r²SCAN or might become so, and the hybrid hasn't tested any other charge. The valence-band top is the perfect cell's highest level, moved by r²SCAN's step from its k-point to the true top, and the gap of 5.2 eV is HSE06's by our DFT code.", "As the Fermi level rises through the gap, the defect's charge goes from +1 to −1. (+1/−1) lies 1.02 eV above the valence-band top and 4.21 eV below the conduction-band bottom. It takes more than one electron at once (negative U), and there the charge 0 lies 0.31 eV higher.", "Counting from the valence-band top, the study from r²SCAN's energies, in the same gap, has (+1/0) unsettled at 0.72 eV; (0/−1) at 1.07 eV. That study's energy at a charge of 0 isn't plain r²SCAN's, whose self-interaction tends to spread a carrier. The trapped hole's energy is taken from its orbital, as calculated in the same structure without that carrier.", "At a charge of −1, it has 4 O at 2.01 Å, where Mg had 4 O at 1.98 Å. At a charge of +1, it has 4 O at 1.93 to 2.09 Å, where Mg had 4 O at 1.98 Å, and 2 O atoms have moved 0.6 to 0.8 Å off their sites.", "With self-interaction taken out, the study in r²SCAN traps a hole 1.07 eV from the valence-band top, at a charge of 0. Methods can differ by half an eV or more on such a carrier, even on one structure."]}, "run_times": {"this_property": ["Our DFT code, r²SCAN single point (28 atoms, 36 k-points): 13 s on 4 vCPUs (AMD EPYC).", "Our DFT code, HSE06 single point (28 atoms, 32 k-points): 52 s on 16 vCPUs (AMD EPYC).", "Our DFT code, r²SCAN single point with band energies (28 atoms, 64 k-points, bands at 4 k-points): 22 s on 4 vCPUs (AMD EPYC).", "Our DFT code, r²SCAN DFPT Γ-point phonons, permittivity and Born charges with their ground state (28 atoms, 36 k-points, further k-points of its own for the field's response): 76 s on 16 vCPUs (AMD EPYC).", "pydefect, finite-size charge corrections, 12 runs: 2 to 3 s each on 4 vCPUs, summing to 30 s.", "Its runs, timed or not, include those on the perfect crystal, and the semilocal search for the defect's structures."]}}